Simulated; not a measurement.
{"material": "amorphous SiO₂/largely crystalline HfO₂ with an oxide layer of 50% Ga and 50% Mo", "family": "dipole layers between amorphous silica and largely crystalline hafnia", "design": {"dopant": "Ga", "codopant": "Mo", "share": 50}, "added_cations_1e14_per_cm2": {"Ga": 3.63, "Mo": 3.63}, "method": "Learned potentials made this structure. NEP89 quenched the two films, and PET-MAD relaxed them, and then, with every mass set to 25 u, melted the middle of the stack at 5000 K, held it at 3200 K for 4.5 ps, cooled it to 1400 K in 9 ps and then to 100 K, and relaxed it. r²SCAN at 500 eV (PAW, Γ point, dipole correction) then relaxed it for up to 12 steps, towards 0.12 eV/Å. Atoms tagged 0 stayed where the potentials put them, and those tagged 2 moved as one body. The undoped stacks' and crystalline oxides' values were calculated beforehand in the DFT code, with the same PAW files. A threshold shift is the vacuum step of a blank, which is the same stack with a layer of HfO₂, less this stack's.", "check_against_measurements": "This method missed its check: for six elements, differences between mean shifts were 0.32 V off, where 0.25 was allowed and predicting no change gives 0.44. That supports a large change's direction, and not its size. The other quantities are unchecked. No measured shift was compared for Ga. No measured shift was compared for Mo.", "limits": "There is no silicon channel, gate metal or fixed charge, and the layer was put at the interface by hand. The potentials have no explicit long-range electrostatics. PET-MAD's energies favour large dipoles more than r²SCAN's do, so it probably exaggerates differences between layers. The slab's free faces can set its gap. The melt's height is fixed by an assumed volume for each oxide, which the added thickness mostly repeats.", "note": "This is one small glass. Its step scatters from glass to glass by 0.6 to 1.2 V, depending on the layer, so only the mean of many is a prediction. A state's shares are as the DFT code divides it among the atoms, and another division would give other shares.", "zero_of_the_shifts": "The blank only adds HfO₂ to HfO₂, which should shift nothing, yet its vacuum step lies 0.26 ± 0.05 V from that of the stack with no layer, for an unknown cause. So the zero of these shifts is unsure by about that much, and those from the blank were mostly more negative than the measured ones.", "threshold_shift_of_all_cells_V": {"mean": -0.004, "standard_error": 0.075, "cells": 128, "mean_from_the_stack_with_no_layer": 0.261}, "r2SCAN": {"vacuum_step_hafnia_less_silica_eV": -1.376, "slab_gap_eV": 2.29, "highest_filled_state_shares": {"O": 0.96, "Si": 0.0, "Hf": 0.04, "Ga": 0.0, "Mo": 0.0}, "lowest_empty_state_shares": {"O": 0.41, "Si": 0.01, "Hf": 0.02, "Ga": 0.01, "Mo": 0.55}, "threshold_shift_V": -0.269, "largest_force_left_eV_per_angstrom": 2.237, "dopants": {"Ga": {"effective_coordination_number": 4.74, "oxygen_bond_angstrom": 1.92, "share_of_its_oxygens_on_Si": 0.11, "share_of_its_oxygens_on_Hf": 0.72}, "Mo": {"effective_coordination_number": 4.32, "oxygen_bond_angstrom": 1.805, "share_of_its_oxygens_on_Si": 0.12, "share_of_its_oxygens_on_Hf": 0.65}}, "Si_O_Si_bridges": 44, "oxygens_on_one_Si": 8, "O_O_bonds": 0}, "structure_from_the_learned_potentials": {"cell_angstrom": [10.5, 10.5, 30.0], "elements": "O O O O O O Si Si Si O O O Si O Si Si Si Si O O O O O Si O O O Si O O Si O O O Si O O O Si O O Si O O O O O Si Si O Si O O O O O Si O O Si O Si O Si Si Si O O Si O O O O Hf Hf O Hf Hf O O Hf O O O Hf O O O O O O O Hf O Hf O O O O O Hf Hf O O O Hf Hf Hf O Hf O Hf O O O Hf O Hf O O O O O Hf O O O O O Hf O O Hf O Hf O O O Hf O O Hf Hf O O O Ga Mo O Ga O Ga O Mo O O O Mo O O O O O Mo O O O O Ga O", "tags": "11001100000011010001100001110101101101101100000100001011100001010101011112222112122221212122212121222122211211112112121221211112221211111111221211111111111111111111111111", "positions_angstrom": [[0.407, 5.905, 12.136], [2.931, 5.477, 10.875], [2.245, 6.961, 6.146], [9.739, 0.756, 5.359], [0.309, 1.277, 11.063], [6.359, 10.212, 10.715], [4.377, 3.445, 6.927], [8.325, 4.834, 6.708], [2.793, 5.748, 7.074], [3.972, 4.904, 6.295], [1.731, 2.239, 8.997], [9.006, 8.667, 5.687], [3.679, 0.792, 11.52], [2.921, 9.986, 12.087], [6.05, 4.673, 8.935], [7.518, 0.239, 11.729], [5.438, 9.182, 6.763], [8.047, 7.608, 6.484], [8.058, 1.578, 7.13], [2.734, 2.08, 11.482], [3.788, 7.871, 10.659], [2.16, 9.079, 7.896], [0.265, 2.458, 6.936], [9.608, 6.411, 8.718], [4.755, 3.789, 8.487], [6.945, 3.893, 10.045], [2.104, 7.587, 12.8], [10.392, 10.224, 11.242], [3.973, 8.956, 6.088], [8.492, 4.452, 12.098], [6.451, 1.424, 7.008], [7.669, 1.886, 11.642], [4.083, 2.863, 14.352], [10.213, 9.863, 7.566], [9.275, 5.84, 11.81], [0.974, 3.81, 11.036], [1.187, 9.284, 5.489], [5.417, 5.949, 9.74], [5.458, 2.386, 13.46], [9.506, 5.06, 7.82], [9.201, 6.123, 10.229], [1.749, 4.968, 11.878], [5.422, 9.258, 8.407], [1.712, 4.614, 7.546], [3.032, 2.526, 6.813], [6.487, 8.022, 6.357], [5.645, 2.652, 6.296], [3.862, 6.422, 9.915], [9.346, 2.083, 6.27], [3.34, 6.514, 8.387], [2.411, 8.58, 6.361], [6.914, 4.845, 7.554], [7.326, 10.194, 13.215], [8.411, 7.38, 8.093], [0.642, 9.397, 10.055], [8.818, 10.131, 10.99], [1.412, 2.333, 10.586], [0.404, 7.352, 8.49], [8.251, 6.157, 5.771], [1.647, 2.975, 7.568], [6.047, 0.08, 6.204], [3.253, 8.415, 12.08], [5.942, 1.275, 8.541], [7.306, 3.458, 11.563], [10.173, 9.781, 5.945], [5.475, 0.009, 9.42], [8.738, 3.546, 5.786], [4.035, 0.434, 10.0], [0.667, 8.96, 8.51], [6.006, 3.621, 12.573], [0.74, 8.574, 18.562], [4.876, 1.192, 12.53], [6.851, 0.723, 16.926], [2.089, 4.357, 23.108], [9.086, 4.351, 23.115], [0.337, 0.216, 22.817], [0.342, 6.94, 24.21], [0.041, 7.228, 16.923], [9.87, 5.801, 18.299], [7.34, 5.466, 22.83], [0.198, 7.771, 13.486], [7.34, 0.217, 22.824], [5.592, 5.797, 24.641], [0.322, 2.937, 22.626], [3.838, 1.688, 24.21], [9.111, 9.419, 21.022], [2.087, 0.548, 24.627], [8.823, 6.969, 20.364], [5.586, 2.985, 24.594], [2.087, 9.181, 20.859], [2.097, 8.24, 24.573], [3.856, 8.19, 22.621], [0.334, 1.689, 24.209], [5.544, 9.456, 21.04], [3.847, 6.943, 24.209], [9.449, 0.742, 18.925], [9.093, 8.238, 24.587], [5.404, 4.3, 20.922], [2.093, 5.801, 24.633], [2.081, 2.987, 24.576], [5.593, 9.602, 23.105], [5.428, 5.582, 19.251], [9.089, 0.542, 24.634], [3.842, 0.217, 22.815], [5.597, 8.239, 24.584], [5.358, 0.204, 18.242], [8.45, 10.192, 17.546], [5.592, 4.352, 23.117], [6.338, 6.744, 17.656], [4.002, 8.285, 20.503], [1.701, 0.477, 17.343], [4.057, 2.961, 20.493], [5.584, 0.542, 24.632], [5.232, 9.501, 15.755], [2.206, 3.901, 20.959], [7.336, 1.689, 24.217], [7.299, 4.698, 19.03], [9.088, 9.602, 23.107], [3.656, 6.663, 19.3], [9.095, 5.795, 24.638], [3.846, 2.938, 22.628], [8.825, 8.173, 17.66], [3.844, 5.464, 22.825], [2.233, 5.302, 15.274], [4.541, 8.302, 13.155], [9.853, 0.782, 16.333], [4.175, 1.359, 16.757], [9.08, 2.986, 24.592], [7.334, 2.935, 22.631], [2.091, 9.606, 23.101], [3.853, 6.453, 15.438], [0.339, 5.463, 22.824], [0.059, 7.952, 20.494], [3.759, 9.537, 18.826], [2.08, 5.275, 19.103], [1.224, 6.373, 20.428], [6.247, 7.201, 15.012], [0.626, 6.326, 14.995], [0.211, 1.811, 17.991], [5.038, 1.547, 19.577], [0.336, 8.188, 22.624], [7.345, 6.942, 24.216], [7.412, 8.388, 20.53], [7.346, 8.187, 22.626], [5.818, 7.03, 20.499], [6.914, 9.555, 18.863], [6.808, 0.088, 14.946], [3.083, 2.007, 15.586], [2.088, 3.366, 16.209], [1.924, 10.042, 19.077], [2.025, 0.879, 14.721], [0.67, 2.827, 20.721], [0.711, 3.641, 18.878], [7.405, 7.371, 16.323], [9.03, 3.169, 17.735], [3.868, 4.161, 18.851], [1.46, 1.348, 19.785], [4.303, 8.18, 14.947], [1.725, 5.995, 17.243], [0.136, 8.692, 15.418], [8.936, 7.083, 12.777], [0.196, 9.59, 12.69], [6.407, 1.84, 14.59], [9.032, 4.41, 18.983], [8.737, 6.305, 15.945], [7.799, 9.166, 15.734], [2.274, 4.657, 13.375], [2.775, 8.866, 15.305], [0.841, 10.307, 15.787], [9.443, 3.816, 20.696]]}, "structure_after_r2SCAN": {"cell_angstrom": [10.5, 10.5, 30.0], "elements": "O O O O O O Si Si Si O O O Si O Si Si Si Si O O O O O Si O O O Si O O Si O O O Si O O O Si O O Si O O O O O Si Si O Si O O O O O Si O O Si O Si O Si Si Si O O Si O O O O Hf Hf O Hf Hf O O Hf O O O Hf O O O O O O O Hf O Hf O O O O O Hf Hf O O O Hf Hf Hf O Hf O Hf O O O Hf O Hf O O O O O Hf O O O O O Hf O O Hf O Hf O O O Hf O O Hf Hf O O O Ga Mo O Ga O Ga O Mo O O O Mo O O O O O Mo O O O O Ga O", "tags": "11001100000011010001100001110101101101101100000100001011100001010101011112222112122221212122212121222122211211112112121221211112221211111111221211111111111111111111111111", "positions_angstrom": [[0.562, 5.912, 12.118], [2.984, 5.499, 10.781], [2.245, 6.961, 6.146], [9.739, 0.756, 5.359], [0.322, 1.236, 11.107], [6.4, 10.244, 10.7], [4.377, 3.445, 6.927], [8.325, 4.834, 6.708], [2.793, 5.748, 7.074], [3.972, 4.904, 6.295], [1.731, 2.239, 8.997], [9.006, 8.667, 5.687], [3.732, 0.875, 11.486], [3.115, 10.031, 12.152], [6.05, 4.673, 8.935], [7.641, 0.277, 11.597], [5.438, 9.182, 6.763], [8.047, 7.608, 6.484], [8.058, 1.578, 7.13], [2.705, 2.09, 11.451], [3.918, 7.918, 10.642], [2.16, 9.079, 7.896], [0.265, 2.458, 6.936], [9.608, 6.411, 8.718], [4.755, 3.789, 8.487], [6.994, 3.929, 10.025], [2.285, 7.633, 12.743], [10.454, 10.154, 11.23], [3.973, 8.956, 6.088], [8.752, 4.403, 12.011], [6.451, 1.424, 7.008], [7.827, 1.911, 11.497], [4.366, 3.296, 14.34], [10.213, 9.863, 7.566], [9.427, 5.864, 11.802], [0.977, 3.82, 10.941], [1.187, 9.284, 5.489], [5.457, 5.973, 9.709], [5.546, 2.55, 13.391], [9.506, 5.06, 7.82], [9.264, 6.162, 10.237], [1.839, 4.924, 11.763], [5.422, 9.258, 8.407], [1.712, 4.614, 7.546], [3.032, 2.526, 6.813], [6.487, 8.022, 6.357], [5.645, 2.652, 6.296], [3.916, 6.475, 9.886], [9.346, 2.083, 6.27], [3.34, 6.514, 8.387], [2.411, 8.58, 6.361], [6.914, 4.845, 7.554], [7.581, 10.356, 13.127], [8.411, 7.38, 8.093], [0.756, 9.409, 10.038], [8.896, 10.089, 10.857], [1.376, 2.311, 10.57], [0.404, 7.352, 8.49], [8.251, 6.157, 5.771], [1.647, 2.975, 7.568], [6.047, 0.08, 6.204], [3.456, 8.458, 12.099], [5.942, 1.275, 8.541], [7.518, 3.489, 11.49], [10.173, 9.781, 5.945], [5.488, 0.007, 9.414], [8.738, 3.546, 5.786], [4.046, 0.437, 9.976], [0.667, 8.96, 8.51], [6.37, 3.719, 12.644], [1.853, 8.578, 18.363], [4.984, 1.492, 12.318], [7.864, 0.717, 16.615], [3.354, 4.289, 22.887], [10.351, 4.283, 22.893], [1.602, 0.148, 22.595], [1.607, 6.873, 23.988], [1.35, 7.212, 16.757], [10.785, 5.718, 17.696], [8.605, 5.398, 22.608], [0.432, 7.673, 13.525], [8.605, 0.149, 22.602], [6.856, 5.729, 24.419], [1.586, 2.87, 22.404], [5.103, 1.62, 23.988], [10.351, 9.387, 20.799], [3.352, 0.48, 24.405], [10.047, 7.004, 19.936], [6.851, 2.917, 24.372], [3.315, 9.127, 20.638], [3.362, 8.173, 24.351], [5.121, 8.122, 22.399], [1.598, 1.621, 23.987], [6.81, 9.431, 20.794], [5.112, 6.875, 23.987], [10.434, 0.647, 18.54], [10.358, 8.17, 24.365], [6.654, 4.256, 20.762], [3.358, 5.733, 24.411], [3.345, 2.92, 24.354], [6.857, 9.535, 22.883], [6.666, 5.518, 19.113], [10.354, 0.475, 24.413], [5.106, 0.149, 22.593], [6.862, 8.171, 24.363], [6.554, 0.225, 18.16], [9.561, 10.192, 17.038], [6.857, 4.284, 22.896], [7.617, 6.514, 17.549], [5.272, 8.237, 20.287], [2.884, 0.374, 17.226], [5.334, 2.919, 20.31], [6.848, 0.474, 24.41], [5.706, 9.622, 15.555], [3.441, 3.831, 20.715], [8.601, 1.621, 23.995], [8.494, 4.552, 18.936], [10.353, 9.534, 22.886], [4.872, 6.602, 19.13], [10.36, 5.727, 24.417], [5.111, 2.87, 22.406], [9.842, 8.104, 17.17], [5.109, 5.397, 22.603], [2.986, 4.962, 14.997], [4.793, 8.328, 13.108], [11.124, 0.703, 16.066], [5.156, 1.595, 17.099], [10.344, 2.918, 24.37], [8.599, 2.868, 22.41], [3.355, 9.539, 22.879], [4.447, 6.23, 14.773], [1.603, 5.396, 22.602], [1.297, 7.918, 20.287], [4.984, 9.539, 18.667], [3.341, 5.162, 18.865], [2.307, 6.261, 20.045], [6.68, 7.357, 15.299], [1.466, 6.234, 14.957], [1.321, 1.739, 17.772], [6.426, 1.492, 19.573], [1.601, 8.12, 22.402], [8.609, 6.875, 23.994], [8.659, 8.408, 20.267], [8.611, 8.119, 22.404], [7.05, 7.025, 20.297], [8.125, 9.486, 18.528], [7.206, 0.065, 14.873], [4.15, 1.872, 15.722], [2.84, 2.982, 16.208], [3.121, 10.008, 18.885], [3.406, 0.622, 14.782], [1.841, 2.839, 20.493], [1.846, 3.624, 18.645], [8.401, 7.404, 16.178], [10.137, 3.064, 17.553], [5.154, 4.088, 18.668], [2.463, 1.273, 19.554], [4.974, 8.029, 14.873], [2.867, 5.793, 17.035], [1.041, 8.687, 15.312], [9.087, 7.074, 12.773], [0.244, 9.439, 12.634], [6.068, 1.676, 14.707], [10.216, 4.371, 18.72], [9.424, 6.378, 15.273], [8.518, 9.14, 15.41], [2.456, 4.489, 13.156], [3.523, 8.413, 15.737], [2.107, 10.081, 15.686], [10.677, 3.852, 20.48]]}, "run_times": ["melt and quench of 2 cells with the learned potential PET-MAD, 64 runs (170 atoms): 2,516 to 6,238 s each on 4 vCPUs (AMD EPYC, Intel Xeon).", "r²SCAN relaxation, 128 runs (170 atoms): 104 to 777 s each on 16 vCPUs (AMD EPYC, Intel Xeon).", "HSE06 single point, 4 runs (170 atoms): 717 to 987 s each on 16 vCPUs (AMD EPYC, Intel Xeon)."]}